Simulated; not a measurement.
{"formula": "CaNi4P2", "space_group": "P4_2/mnm", "property": "plasma frequency and Fermi velocity", "method": {"name": "r²SCAN", "program": "The DFT code and BoltzTraP2 26.3.1", "known_error": "In our tests on 28 metals, its plasma frequencies missed the measured ones by 13% in the median and were mostly too high, most of all in the magnets Fe and FeSn, at 1.7 and 2.6 times the measured."}, "notes": ["BoltzTraP2 interpolated the bands from 745 irreducible k-points. The sums over the Fermi surface are at 300 K, without spin–orbit coupling. The plasma frequency is Drude's, unscreened. All electrons are taken to have one mean free path λ, which isn't calculated. Correlations that make electrons heavier are left out."], "structure": {"cell": {"a": 7.124, "c": 3.51}, "sites": [["Ca", "2a", 0, 0, 0], ["Ni", "8i", 0.1656, 0.5813, 0], ["P", "4f", 0.2759, 0.2759, 0]], "relaxed_in": "r²SCAN", "starting_structure": "a calculated one, made by putting other elements into a structure from the Materials Project or the Crystallography Open Database and relaxing it with the learned potential PET-OMat"}, "values": {"plasma_frequency_eV": 3.35, "rms_fermi_velocity_1e5_m_per_s": 2.94, "resistivity_times_mean_free_path_1e-16_ohm_m2": 14.4, "lowest_plasma_frequency_eV": 3.1, "highest_plasma_frequency_eV": 3.81, "resistivity_times_mean_free_path_along_best_axis_1e-16_ohm_m2": 12.3, "resistivity_times_mean_free_path_along_worst_axis_1e-16_ohm_m2": 15.8}, "ground_state": {"method": "r²SCAN", "program": "dft", "energy_above_hull_meV_per_atom": 17, "magnetic_order": "none"}, "notes_on_the_results": {"notes": ["The plasma frequency is 3.10 eV in the ab plane and 3.81 along c, with a root mean square of 3.35. On their own k-mesh, these sums have 0.63 states per eV and atom at the Fermi level.", "The resistivity times λ is 15.8 × 10⁻¹⁶ Ω m² in the ab plane and 12.3 along c, with a harmonic mean of 14.4."]}, "run_times": {"this_property": ["r²SCAN single point with band energies (14 atoms, 252 k-points, bands at 54 k-points): 22 s on 4 vCPUs (AMD EPYC).", "r²SCAN single point with band energies, 6 runs (14 atoms, 252 k-points): from 11 s (bands at 285 k-points) to 25 s (bands at 745 k-points) on 16 vCPUs, summing to 1.7 min.", "BoltzTraP2, band interpolation and Boltzmann transport, 4 runs (14 atoms, 8 bands): from 4 s (54 irreducible k-points) to 7 s (745 irreducible k-points) on 4 vCPUs (Intel Xeon), summing to 19 s.", "Together these used 29 vCPU-minutes."]}}